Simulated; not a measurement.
{"formula": "Rb6OBr4", "space_group": "R-3c", "property": "dielectric response", "method": {"name": "r²SCAN perturbation theory for the field, and r²SCAN+rVV10 finite displacements for the vibrations, at 0 K", "program": "dft", "known_error": "In our tests against measurements, in r²SCAN, electronic permittivities of main-group and closed-shell compounds were typically 4% too high (65 crystals), and static ones under 20 were 4% off (85, mostly measured at room temperature)."}, "notes": ["The indices and the reflectance, at normal incidence, hold well below the gap and above the vibrations, and the polarisability is by Clausius and Mossotti's relation. A single permittivity is a mean over directions, and the single index and the reflectance follow from the mean electronic permittivity. The principal indices are listed lowest first, and the birefringence is their spread.", "Tensors have x along a and y in the plane of a and b, and a Born tensor is that of the atom at its site's listed position, with a row for each direction of the field. An element's sites are numbered in the structure's order.", "The listed frequencies are harmonic, at Γ and transverse, with each degenerate set given once. Stability away from Γ wasn't calculated.", "The remaining notes are on the crystal's structure and ground state.", "The gap in r²SCAN+rVV10 is typically 20 to 30% too narrow, by our tests."], "values": {"static_permittivity": 5.44, "electronic_permittivity": 2.61, "ionic_permittivity": 2.83, "refractive_index": 1.62, "principal_refractive_indices": [1.613, 1.613, 1.62], "birefringence": 0.007, "reflectance_below_the_gap": 0.055, "electronic_polarisability_Å3_per_formula_unit": 32.8, "static_permittivity_tensor": [[5.54, 0, 0], [0, 5.54, 0], [0, 0, 5.25]], "electronic_permittivity_tensor": [[2.6, 0, 0], [0, 2.6, 0], [0, 0, 2.62]], "born_charges_e": [{"site": "Rb", "mean": 1.14, "tensor": [[1.08, -0.07, 0.06], [-0.06, 1.17, -0.1], [0.06, -0.09, 1.17]]}, {"site": "O", "mean": -2.23, "tensor": [[-2.2, -0.03, 0], [0.03, -2.2, 0], [0, 0, -2.3]]}, {"site": "Br1", "mean": -1.13, "tensor": [[-1.01, 0, 0], [0, -1.01, 0], [0, 0, -1.36]]}, {"site": "Br2", "mean": -1.16, "tensor": [[-1.14, 0, 0], [0, -1.22, -0.11], [0, -0.09, -1.12]]}], "infrared_active_frequencies_cm-1": [46, 51, 52, 60, 67, 74, 75, 82, 84, 91, 92, 94, 103, 124, 255, 256, 263], "permittivity_that_each_adds": [0.12, 0.03, 0.0, 0.0, 0.4, 0.33, 0.36, 0.01, 0.01, 0.05, 0.1, 0.2, 0.33, 0.23, 0.42, 0.23, 0.01], "other_optical_frequencies_cm-1": [24, 45, 51, 54, 55, 57, 57, 65, 65, 70, 71, 72, 79, 82, 83, 87, 96, 97, 97, 104, 107, 117, 120, 127, 269], "highest_polar_longitudinal_frequency_cm-1": 291}, "structure": {"cell": {"a": 12.864, "c": 16.465}, "sites": [["Rb", "36f", 0.0253, 0.1823, 0.4041], ["O", "6b", 0, 0, 0], ["Br", "6a", 0, 0, 0.25], ["Br", "18e", 0.3711, 0, 0.25]], "relaxed_in": "r²SCAN+rVV10", "starting_structure": "a measured one from the Crystallography Open Database"}, "ground_state": {"method": "r²SCAN+rVV10", "program": "dft", "energy_above_hull_meV_per_atom": 0, "magnetic_order": "none"}, "notes_on_the_results": {"notes": ["Of the 2.83 that the ions add to the mean permittivity, 0.42 comes from the vibration at 255 cm⁻¹ (kinetic energy 96% O), 0.40 from that at 67 cm⁻¹ (53% Br and 46% Rb) and 0.36 from that at 75 cm⁻¹ (79% Rb and 21% Br). The lowest vibration that adds 0.1 or more is at 46 cm⁻¹ (55% Br and 45% Rb), and adds 0.12. The polar vibrations' mean frequency, weighted by what each adds and taken over inverse squares, is 86 cm⁻¹.", "The lowest optical vibration's kinetic energy is 55% Br and 45% Rb, and the highest one's 96% O.", "The structure's symmetry forbids piezoelectricity."]}, "run_times": {"this_property": ["r²SCAN+rVV10 finite-difference Γ-point phonons with their ground state (22 atoms, 3×3×3 k-mesh): 1.7 min on 16 vCPUs (AMD EPYC).", "r²SCAN DFPT permittivity and Born charges with their ground state (22 atoms, 3×3×3 k-mesh, further k-points of its own for the field's response): 21 s on 16 vCPUs (AMD EPYC).", "Together these used 32 vCPU-minutes."]}}